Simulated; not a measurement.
{"formula": "PdV2S4", "space_group": "P-1", "property": "magnetic ground state among collinear orders", "method": {"name": "r²SCAN", "program": "dft", "known_error": "On insulators without a U in our tests, it told rightly whether a magnet has a net moment or is an antiferromagnet in 124 of 135, missed measured ordered moments by 0.4 μB on average, and gave an order to 9 of 22 that really have none. Its competing phases and elements may have used any of our builds. Put on one zero, their energies agreed within 0.13 meV per atom in nine of ten, but about one magnetic run in fifty ended in another state."}, "notes": ["The moments are spins alone, and a site's is that within a sphere whose radius is about 0.4 of its atom's shortest bond.", "A label such as S1 counts that element's sites, in the structure's order."], "caution": "Some of these results are doubtful; see the notes after them.", "structure": {"cell": {"a": 3.484, "b": 5.991, "c": 6.563, "alpha": 63.57, "beta": 81.34, "gamma": 86.35}, "sites": [["Pd", "1a", 0, 0, 0], ["V", "2i", 0.2541, 0.2221, 0.4888], ["S", "2i", 0.1797, 0.7966, 0.7579], ["S", "2i", 0.3012, 0.6858, 0.2996]], "relaxed_in": "r²SCAN", "starting_structure": "a calculated one from the Alexandria database"}, "values": {"magnetic_order": "antiferromagnetic", "kind_of_order_is_decided_in_this_method": true, "net_moment_μB_per_formula_unit": 0.0, "site_moments_μB": {"V": [1.51, -1.51], "S1": [0.03, -0.03]}, "list_of_orders_from_another_structure_or_filling": [{"order": "spins opposed in none of the V–V pairs at 3.13 Å, none at 3.81 Å, all at 5.79 Å and none at 5.83 Å", "energy_meV_per_magnetic_atom": -16.0}, {"order": "the ground state's order (spins opposed in half of the V–V pairs at 3.13 Å, half at 3.81 Å, none at 5.79 Å and half at 5.83 Å)", "energy_meV_per_magnetic_atom": -6.8}, {"order": "parallel spins", "energy_meV_per_magnetic_atom": 0}, {"order": "spins opposed in half of the V–V pairs at 3.13 Å, half at 3.81 Å, all at 5.79 Å and half at 5.83 Å", "energy_meV_per_magnetic_atom": 0.4}, {"order": "spins opposed in all of the V–V pairs at 3.13 Å, none at 3.81 Å, none at 5.79 Å and all at 5.83 Å", "energy_meV_per_magnetic_atom": 24}]}, "ground_state": {"method": "r²SCAN", "program": "dft", "energy_above_hull_meV_per_atom": 56}, "notes_on_the_results": {"notes": ["By their coarse meshes of k-points, the list's energies can be several meV off.", "The runs in the list of orders had another structure, spin state or filling of the orbitals than the ground state, so their energies don't measure the coupling of its spins.", "The crystal's relaxation began in space group C2/m with 7 atoms in the primitive cell, and didn't keep that symmetry.", "Spins are parallel out to 3.03 Å, and opposed in all of the V–V pairs at 3.23 Å and in all at 3.48 Å. The spins form alternating (111) layers, 3.1 Å apart.", "This is the lowest state found from 22 collinear starts. The list's distances and energies, per V, are from rougher runs with fewer k-points, on one structure from earlier in the search, far from the final one. With the two compared states relaxed and with the full k-points, this state lies 20 meV per V below parallel spins. The order that is lowest in the list has no final run to set against this one, so the pattern of the opposed spins is in doubt. The list leaves out further states, from +12.9 up.", "This order ends lower than in the list, after a relaxation that strains the crystal by up to 9.3% and shifts atoms by up to 0.20 Å.", "Parallel spins gain 32 meV per V by a distortion that changes the crystal's symmetry, to which an opposed order led, and the comparison allows for that.", "Calculated moments can open a gap as narrow as this crystal's in one that is really a metal, as r²SCAN's do in TaSe₂, though a real gap may also be wider."]}}